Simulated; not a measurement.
{"film": "amorphous In–Ga–Zn oxide (In:Ga:Zn = 3:2:1)", "defect": "one H in an oxygen vacancy", "method": "Plane-wave PAW DFT in VASP 6.6.1, with the potentials In_d, Ga_d_GW, Zn, O and H, at 450 eV, in a periodic amorphous cell of about 72 metal atoms, made self-consistent at the one k-point (¼, ¼, ¼). Each run begins with a rough one in PBEsol, which in a charged cell gives a BRMIX warning, as it starts from neutral atoms. Every run is a single point at a structure that r²SCAN relaxed in our DFT code, in a cell that a learned potential had quenched. A defect's structure is a minimum from a search about one site. It needn't be the lowest there, nor its charge the stable one. The cell has one defect for about 100 O, and a uniform background cancels any charge. Its O are matched to the perfect film's by the least movement, which also names any vacant site, and a distance from the defect is from the nearest of that site and its H. r²SCAN and LAK are meta-GGAs, and HSE06 is a screened hybrid. A shift is a core electron's binding energy, as XPS sees it, less its element's mean in the perfect cell. An initial-state shift has no hole, and is that of the depth of r²SCAN's 1s level, for the metals too. A shift with the hole comes from the cost in total energy of taking an electron from one atom's O 1s, In 3d, Ga 2p or Zn 2p shell and out of the cell, while the valence electrons relax, without spin, and the atoms and the other core electrons are held. That cost less the 1s level's depth is set against its mean over eight O, or two atoms of that metal, drawn at random from the perfect cell, and the difference is added to the initial-state shift. A defect's cell is aligned with the perfect one on the levels of the half of the atoms that lie furthest from the defect. The atoms described are any hydroxyl's O, the nearest metal to any H on metal and, where electrons are trapped, the nearby metal or pair of metals whose spheres gain most s electrons in r²SCAN. Beside an H, those must also match the metals that hold the electrons in our DFT code. If that leaves no O or no metal, the most changed one is added, which is that within 4 Å whose 1s level the defect moves most, up or down. In, Ga and Zn count as bonded to O within 2.65, 2.35 and 2.5 Å, and to H within 2.45, 2.2 and 2.25, and H to O within 1.3.", "film's_making": "The film is modelled by 8 cubic, periodic and stoichiometric cells of 174 atoms, with no surface and no hydrogen of their own. A learned potential cooled each from a melt, at 10 K/ps from 1,900 to 700 K, at no pressure. r²SCAN relaxed the cells to zero pressure, though a cube keeps a shear stress of about 1 GPa, and aged them: it put a vacancy (neutral, and +2) or a proton at each O, or a hydride beside each metal atom, relaxed, undid that and relaxed again, and kept any form that was over 0.04 eV lower with no O–O or metal–metal bond. A wider search can still find lower ones. A sputtered or ALD film isn't made so, and its structure may differ.", "known_errors": "An initial-state shift can have the wrong sign beside a defect: in our first 450 or so defects, r²SCAN's hole added 0.4 to 1.0 eV at a hydroxyl, and took 0.3 to 1.0 eV from a metal with trapped electrons, 0.2 ± 0.1 from a hydride's metal and 0.1 ± 0.2 from an O beside a vacancy. Beside a charged defect that was alone, with no free carriers, the shifts would be roughly 0.2 eV higher for each positive charge and lower for each negative one, which can be 100% of them, and that isn't added. The few drawn atoms leave the zero of the shifts with a hole unsure by about 0.04 eV, or 8% of a shift of 0.5 eV. In five defects' cells, a cutoff of 600 eV or four k-points moved r²SCAN's shifts by at most 0.01 eV, or 2% of their mean size. Between gases, such shifts were within about 5% of those of PySCF with all electrons, though each metal had only two or three gases. No larger cell was tried, and no second code has repeated a film.", "lab_check": "Against hydroxyls' measured O 1s shifts in eight crystalline hydroxides and oxyhydroxides, r²SCAN's were 14% (0.16 eV) off on average, mostly too small, which passes our bar of 25%. LAK's and HSE06's were 12% off. In amorphous InGaZnO₄, ZnGa₂O₄ and ZnAl₂O₄, seven separations of O 1s from a metal's line, less the same in that metal's own oxide, were 92% (0.23 eV) off in r²SCAN, which misses that bar, though the sources themselves scatter by 0.1 to 0.3 eV. The shifts of metal–metal bonds in GaSe and InSe had the right sign and were 33% too small, but are too few for a test. No shift at a vacancy or a hydride was checked.", "series": "XPS shifts: single H atoms in oxygen vacancies in amorphous In–Ga–Zn oxide (In:Ga:Zn = 3:2:1)", "cell": {"name": "cell 1, site 159", "atoms_with_no_defect": "In36 Ga24 Zn12 O102", "side_Å": 13.07, "film's_density_g/cm³": 6.15}, "charge": "−1", "hydrogen_is": "H on metal", "metals_about_the_vacant_site_in_the_perfect_film": "In2Ga2", "atoms_within_4_Å_of_the_defect_or_described_below,_by_their_numbers_in_this_cell,_xyz_in_Å": "the vacant site: -1.06 0.51 -0.01; H 173: 0.00 0.00 0.00; Ga 41: -0.15 -1.11 1.24; Ga 45: 0.64 1.48 0.52; In 33: -2.42 2.05 -0.41; In 15: -1.66 -0.08 -2.06; O 92: 1.32 1.24 -1.31; O 143: 0.56 0.50 2.26; O 93: -0.81 -2.30 -0.10; O 86: -0.55 2.88 0.54; O 91: -1.82 -1.09 2.03; O 89: 1.46 -1.99 1.68; Ga 37: 2.77 0.05 -1.17; O 138: 2.16 -1.68 -1.37; O 111: 2.25 2.28 0.97; O 74: -3.89 -1.22 -0.56; In 29: -2.77 -2.42 0.65; Zn 69: 2.58 -0.30 2.38; O 152: -0.16 -0.78 -3.44; O 81: 3.51 -0.34 0.55; O 116: -3.24 3.28 1.17; O 88: -2.38 1.54 -3.36; Zn 62: -2.71 -0.13 3.39; O 114: -4.57 1.88 -0.97; O 99: -2.27 3.92 -1.42; In 13: -4.93 0.29 0.38; Ga 42: 1.45 2.59 -2.58", "about_this_form": ["Its H is bonded as at charge +1, and metals nearby trap the two further electrons. Except in Ga-rich films with no In, such forms nearly always lie over their site's form at +1 in HSE06, even with the Fermi level at the conduction edge."], "atoms": [{"line": "O 1s of atom 93", "is": "the most changed O within 4 Å", "neighbours_(and_how_many_O_each_metal_has)": "Ga at 1.91 Å (4 O), In at 2.10 Å (6 O), In at 2.11 Å (5 O)", "from_the_defect_Å": 2.44, "in_the_perfect_film": "Ga at 1.92 Å (5 O), In at 2.17 Å (6 O), In at 2.20 Å (5 O), In at 2.32 Å (5 O)", "moved_from_there_Å": 0.25, "initial-state_shift_in_r²SCAN_eV": -0.54, "of_which_the_change_from_the_perfect_film_eV": -0.57, "shift_with_the_hole_eV": {"r²SCAN": -0.66, "LAK": -0.67, "HSE06": -0.69}}, {"line": "Ga 2p of atom 41", "is": "the nearest metal to an H on metal", "neighbours": "O at 1.85, 1.89, 1.91 and 2.03 Å; H at 1.67 Å; nearest metal Ga at 2.79 Å", "from_the_defect_Å": 1.67, "in_the_perfect_film": "O at 1.84, 1.92, 1.92, 1.94 and 2.11 Å; nearest metal Ga at 2.84 Å", "moved_from_there_Å": 0.16, "initial-state_shift_in_r²SCAN_eV": -0.25, "of_which_the_change_from_the_perfect_film_eV": -0.22, "shift_with_the_hole_eV": {"r²SCAN": -0.46, "LAK": -0.46, "HSE06": -0.48}}, {"line": "In 3d of atom 33", "is": "a metal with a share of the trapped electrons", "neighbours": "O at 2.13, 2.16, 2.22 and 2.26 Å; nearest metal In at 2.80 Å", "from_the_defect_Å": 2.09, "in_the_perfect_film": "O at 2.13, 2.16, 2.17, 2.19, 2.24 and 2.25 Å; nearest metal Ga at 3.09 Å", "moved_from_there_Å": 0.17, "s_electrons_gained_in_r²SCAN": 0.14, "initial-state_shift_in_r²SCAN_eV": 0.1, "of_which_the_change_from_the_perfect_film_eV": 0.13, "shift_with_the_hole_eV": {"r²SCAN": -0.47, "LAK": -0.48, "HSE06": -0.53}}, {"line": "In 3d of atom 15", "is": "a metal with a share of the trapped electrons", "neighbours": "O at 2.11, 2.15 and 2.20 Å; nearest metal In at 2.80 Å", "from_the_defect_Å": 2.22, "in_the_perfect_film": "O at 2.08, 2.12, 2.12, 2.23 and 2.32 Å; nearest metal Ga at 3.01 Å", "moved_from_there_Å": 0.54, "s_electrons_gained_in_r²SCAN": 0.14, "initial-state_shift_in_r²SCAN_eV": 0.18, "of_which_the_change_from_the_perfect_film_eV": 0.21, "shift_with_the_hole_eV": {"r²SCAN": -0.42, "LAK": -0.43, "HSE06": -0.47}}], "other_atoms_within_4_Å": {"columns": "the atom (and its neighbours), its distance from the defect in Å, its initial-state shift in r²SCAN, and the change in that from the perfect film, in eV", "rows": ["Ga 45 (4 O and 1 H, was 5 O) 1.70 0.12 0.21", "O 92 (Ga3) 2.23 0.20 -0.25", "O 143 (InGa2Zn) 2.38 -0.18 -0.33", "O 86 (In3Ga) 2.49 0.25 0.16", "O 91 (InGaZn) 2.70 -0.39 -0.15", "O 89 (InGaZn2) 2.99 0.13 0.02", "Ga 37 (4 O) 3.00 -0.04 -0.02", "O 138 (In2Ga) 3.06 -0.16 -0.05", "O 111 (InGa2) 3.34 -0.06 0.10", "O 74 (In2Zn) 3.36 -0.35 -0.40", "In 29 (5 O) 3.45 -0.53 -0.29", "Zn 69 (5 O) 3.52 0.33 0.02", "O 152 (In2GaZn) 3.53 -0.34 -0.06", "O 81 (InGa2Zn) 3.57 0.45 -0.07", "O 116 (In4) 3.71 -0.38 -0.06", "O 88 (In3, was In4) 3.74 -0.74 -0.43", "Zn 62 (4 O) 3.84 0.26 0.00", "O 114 (In3Zn) 3.88 -0.42 -0.26", "O 99 (In4) 3.88 -0.37 0.08", "In 13 (5 O) 3.89 0.26 -0.04", "Ga 42 (4 O) 3.93 -0.30 -0.13"]}, "initial-state_shifts_in_r²SCAN_of_the_cell's_101_O": {"mean_change_from_the_perfect_film_of_the_15_within_4_Å_eV": -0.15, "greatest_eV": {"here": 1.21, "at_the_same_sites_in_the_perfect_film": 1.12}, "number_over_+0.8_eV": {"here": 1, "at_the_same_sites_in_the_perfect_film": 1}}, "rough_addition_to_the_shifts_beside_the_defect_if_it_were_alone,_with_no_background_or_free_carriers,_as_a_point_charge_in_the_film's_calculated_static_permittivity_eV": -0.18, "mean_seconds_for_one_hole_on_16_vCPUs,_with_the_last_two_starting_from_r²SCAN's_orbitals": {"the start in PBEsol": 288, "r²SCAN": 542, "LAK": 596, "HSE06": 3056}, "run_times": ["r²SCAN ground state, with core levels and field gradients, in VASP, 2 runs (174 atoms): 727 to 734 s each on 16 vCPUs (AMD EPYC).", "single points with a core hole in r²SCAN, then LAK, then HSE06, in VASP, 4 runs (174 atoms): 3,941 to 5,181 s each on 16 vCPUs (AMD EPYC).", "LAK ground state, with core levels and field gradients, in VASP (174 atoms): 743 s on 16 vCPUs (Intel Xeon).", "HSE06 ground state, with core levels and field gradients, in VASP (174 atoms): 2,548 s on 16 vCPUs (Intel Xeon)."]}